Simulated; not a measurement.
{"molecule": "SiCl2(OiPr)", "what": "The cross section and rate for the ionisation of dichloro(isopropoxo)silicon by electrons, with its polarisability, in the gas", "formula": "C3H7Cl2OSi", "ligands": {"OiPr": "isopropoxo"}, "about": "Each species is calculated as one molecule in vacuum, in its lowest form found. Molecules are chosen to fill series, and some have never been made.", "series": ["The ions of MCl2(OiPr), in the gas", "The ions of Si(OiPr)X2, in the gas", "The ions of SiCl2X, in the gas"], "method": {"structure": "The lowest form found of the neutral, a doublet, from starts that the learned potential OrbMol-v2 proposed. It was relaxed in ωB97X-D3(BJ), in PySCF.", "cross_section": "The binary-encounter-Bethe (BEB) model of Kim and Rudd (Phys. Rev. A 50, 3954), a formula with no fitted constant, on the binding and kinetic energies of Hartree–Fock orbitals from PySCF 2.15.1. Those are in def2-TZVP. The level with the largest share (94%) of the orbital that ωB97X-D3(BJ)'s ion lacks is moved to ωB97M-V's vertical ionisation energy, as is any that lies above that, and the others keep Hartree–Fock's energies, which are often too deep. The rates depend strongly on those levels, so they're rougher than the peak. It's the total over all the ions that a collision gives, but leaves out excitation followed by autoionisation. Orbitals of like energies are listed together. Atoms beyond Ne have that basis uncontracted, and SBKJC core potentials, after Huo and Kim (Chem. Phys. Lett. 319, 576). Ionisation from those cores is left out.", "on_G₀W₀'s_levels": "The same sum, on ωB97X-D3(BJ)'s orbitals in that basis, with their binding energies from PySCF's G₀W₀ (density-fitted, by analytic continuation), and with no level moved. Each estimates a band of the photoelectron spectrum, without spin–orbit coupling, though beyond about 20 eV a real band often breaks up into satellites. Levels that DFT puts deeper than 40 eV only keep DFT's energies, and are marked so. A level's make-up is Löwdin's, in the free atoms' orbitals. Each spin has levels of its own, which only roughly stand for the ion's multiplets.", "dipole_and_polarisability": "ωB97M-V without its VV10 term, in PySCF, with all electrons in x2c-TZVPPall and diffuse functions. The polarisability is the electronic part alone, from the dipole in small static fields."}, "checks_against_measurements": ["On 13 measured peak cross sections of main-group molecules (etchants, CO2 and halides of Si, Ga, Ge and Sn), BEB on Hartree–Fock's levels is off by a mean of 1.54 Å² (20.6%), and it misses the limits that were set beforehand (20% in values, 50% in their differences, and 85% of those with the right sign). Its mean signed error is -9.8%, and its largest is 3.71 Å². Its differences between related molecules are 38% off, and 10 of the 11 that are clearly not zero have the right sign. On those 13, BEB on G₀W₀'s levels is off by 22.7%, and misses the limits too. On 7 more (alcohols, oxides of nitrogen and C2H2), which are too few to judge, the two are off by 12.5% and 20.6%, or 16.1% and 19.5% with a rough value for SiMe4.", "The rates, and the cross sections away from the peak, aren't checked.", "On 240 measured photoelectron bands up to 20 eV, of 50 small closed-shell molecules with no metal (matched in order), G₀W₀ is off by a mean of 0.24 eV (1.6%) and at most 1.0 eV, which passes the limit of 3% that was set beforehand. On 58 measured first bands of closed shells, many with heavy atoms, G₀W₀ is off by a mean of 0.15 eV (1.3%) and at most 0.5 eV, which passes the limit of 3% that was set beforehand. Radicals' aren't checked.", "On 16 measured polarisabilities (of hydrides, halides, three metallocenes and OsO4), ωB97M-V is off by a mean of 0.31 Å³ (3.6%), which passes the limit of 6% that was set beforehand, as do its trends. It had no case like this one, so this counts as unchecked."], "vertical_ionisation_energy_eV": {"ωB97M-V": 8.3, "PBE0-D3(BJ)": 8.44, "r²SCAN-D4": 8.38, "B2GP-PLYP-D3(BJ)": 8.37, "CCSD(T)": 8.39}, "Hartree–Fock_orbitals_[binding_eV,kinetic_eV,electrons]": [[9.7, 24.9, 1, "moved to the ionisation energy"], [12.5, 25.2, 1], [12.5, 29.4, 1], [12.5, 35.9, 1], [12.7, 39.5, 1], [12.8, 30.1, 2], [13.1, 38.4, 2], [13.2, 25.4, 2], [13.6, 24.4, 1], [14.0, 24.1, 1], [14.4, 32.4, 3], [14.9, 30.4, 3], [15.1, 28.6, 2], [15.5, 32.5, 2], [16.7, 26.1, 1], [17.2, 36.1, 1], [17.3, 32.4, 3], [17.9, 30.9, 1], [19.7, 33.6, 2], [22.5, 39.4, 2], [25.9, 35.2, 2], [28.8, 39.2, 2], [29.7, 15.0, 2], [30.4, 14.2, 2], [37.4, 67.8, 2], [306.3, 436.0, 6], [559.8, 794.4, 2]], "BEB_cross_section_Å²": {"10 eV": 0.208, "12 eV": 0.441, "15 eV": 1.66, "20 eV": 5.52, "30 eV": 11.3, "50 eV": 16.3, "70 eV": 17.5, "100 eV": 17.1, "200 eV": 13.6, "500 eV": 7.96, "1000 eV": 4.82}, "its_peak": {"eV": 76, "Å²": 17.5}, "BEB_rate_coefficient_for_Maxwellian_electrons_m³_per_s": {"kT = 2 eV": {"value": 3.4e-16, "with_the_methods'_highest_and_lowest_ionisation_energies": [3.3e-16, 3.4e-16]}, "kT = 3 eV": {"value": 2.8e-15, "with_the_methods'_highest_and_lowest_ionisation_energies": [2.7e-15, 2.8e-15]}, "kT = 5 eV": {"value": 2e-14, "with_the_methods'_highest_and_lowest_ionisation_energies": [1.9e-14, 2e-14]}, "kT = 10 eV": {"value": 1.1e-13, "with_the_methods'_highest_and_lowest_ionisation_energies": [1.1e-13, 1.1e-13]}}, "on_G₀W₀'s_levels": {"G₀W₀_levels_[binding_eV,kinetic_eV,electrons,make-up]": [[8.8, 26.5, 1, "30% Si 3p, 27% Cl 3p"], [11.5, 46.8, 2, "44% O 2p, 20% C 2p"], [11.8, 29.2, 2, "85% Cl 3p"], [11.9, 35.7, 2, "59% Cl 3p, 20% O 2p"], [12.2, 31.6, 2, "61% Cl 3p, 20% C 2p"], [12.5, 26.0, 2, "76% Cl 3p"], [12.8, 24.0, 1, "71% Cl 3p"], [13.1, 25.5, 1, "53% Cl 3p, 24% C 2p"], [13.4, 34.1, 2, "42% C 2p, 27% H 1s"], [13.7, 31.0, 2, "40% Cl 3p, 23% C 2p"], [14.0, 31.5, 2, "40% C 2p, 29% H 1s"], [14.3, 29.0, 2, "56% C 2p, 34% H 1s"], [14.5, 28.6, 2, "37% Cl 3p, 23% C 2p"], [15.5, 30.9, 1, "35% C 2p, 24% Cl 3p"], [15.8, 33.0, 2, "35% C 2p, 22% O 2p"], [16.1, 32.6, 1, "47% C 2p"], [16.3, 27.9, 2, "43% C 2p"], [18.0, 32.1, 2, "34% C 2p, 22% O 2p"], [20.2, 40.7, 1, "25% C 2s, 24% O 2p"], [20.3, 40.4, 1, "26% O 2p, 24% C 2s"], [23.0, 36.0, 2, "48% C 2s, 32% H 1s"], [25.2, 15.1, 2, "85% Cl 3s"], [25.2, 40.7, 2, "52% C 2s, 20% H 1s"], [25.8, 14.3, 2, "77% Cl 3s"], [31.6, 67.5, 2, "64% O 2s"], [280.3, 435.5, 6, "99% C 1s", "DFT's"], [523.5, 793.8, 2, "100% O 1s", "DFT's"]], "BEB_cross_section_Å²": {"10 eV": 0.128, "12 eV": 0.395, "15 eV": 2.33, "20 eV": 6.86, "30 eV": 13.4, "50 eV": 18.7, "70 eV": 19.7, "100 eV": 19.1, "200 eV": 15.0, "500 eV": 8.74, "1000 eV": 5.27}, "its_peak": {"eV": 73, "Å²": 19.7}, "BEB_rate_coefficient_for_Maxwellian_electrons_m³_per_s": {"kT = 2 eV": 3.8e-16, "kT = 3 eV": 3.4e-15, "kT = 5 eV": 2.4e-14, "kT = 10 eV": 1.3e-13}, "agreement": "Its first level, at 8.76 eV, is 6% above ωB97M-V's vertical ionisation energy. Its peak is 13% above that on Hartree–Fock's levels, and its rate at kT = 3 eV is 20% above theirs."}, "in_ωB97M-V": {"dipole_moment_D": 2.64, "mean_polarisability_Å³": 14.5}, "atoms_in_ωB97X-D3(BJ)_Å": "Si 0.000 0.000 0.000; Cl 0.081 -0.917 1.846; Cl -0.964 -1.226 -1.325; C 2.455 2.040 0.736; C 2.662 0.636 0.183; C 3.859 0.532 -0.746; O 1.504 0.221 -0.570; H 1.591 2.073 1.419; H 3.343 2.365 1.299; H 2.280 2.752 -0.086; H 2.783 -0.072 1.021; H 4.784 0.787 -0.206; H 3.954 -0.490 -1.141; H 3.746 1.224 -1.595", "run_times": ["ωB97X-D3(BJ) relaxations of a neutral species, with its vibrations, and its single points in four functionals and with spin–orbit coupling, and its ions at that structure, its Hartree–Fock orbitals and its dipole in small fields, in PySCF (14 atoms): 857 s on 8 vCPUs (AMD EPYC).", "ωB97X-D3(BJ) single points of a neutral and its cation, with the neutral's Hartree–Fock orbitals and G0W0 levels, in PySCF (14 atoms): 176 s on 8 vCPUs (AMD EPYC)."]}